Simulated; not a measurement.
{"material": "amorphous SiO₂/largely crystalline HfO₂ with an oxide layer of Ba, at 10.9×10¹⁴ cations/cm²", "family": "thinner and thicker dipole layers between amorphous silica and largely crystalline hafnia", "design": {"dopant": "Ba", "codopant": null, "share": 50, "cations": 12}, "added_cations_1e14_per_cm2": {"Ba": 10.88}, "method": "Learned potentials made this structure. NEP89 quenched the two films, and PET-MAD relaxed them, and then, with every mass set to 25 u, melted the middle of the stack at 5000 K, held it at 3200 K for 4.5 ps, cooled it to 1400 K in 9 ps and then to 100 K, and relaxed it. r²SCAN at 500 eV (PAW, Γ point, dipole correction) then relaxed it for up to 12 steps, towards 0.12 eV/Å. Atoms tagged 0 stayed where the potentials put them, and those tagged 2 moved as one body. The undoped stacks' and crystalline oxides' values were calculated beforehand in the DFT code, with the same PAW files. A threshold shift is the vacuum step of a blank, which is the same stack with a layer of HfO₂, less this stack's. The blank's layer has as many cations as this one. What HSE06 adds to the blank is taken from a blank with eight. No cell was tested for whether bonds still join the silica to the hafnia.", "check_against_measurements": "At this dose the method failed its check. With La, Al and Y, mean shifts from the blank were 0.37 V off, where predicting no shift gives 0.29, though the three came out in the measured order. From the stack with no layer, which wasn't the check's zero, they were 0.20 V off. The measured values were interpolated or scaled from other doses, and the other elements and quantities are unchecked at this one. No measured shift was compared for Ba.", "limits": "There is no silicon channel, gate metal or fixed charge, and the layer was put at the interface by hand. The potentials have no explicit long-range electrostatics. PET-MAD's energies favour large dipoles more than r²SCAN's do, so it probably exaggerates differences between layers. The slab's free faces can set its gap. The melt's height is fixed by an assumed volume for each oxide, which the added thickness mostly repeats.", "note": "This is one small glass. Its step scatters from glass to glass by 0.6 to 1.2 V, depending on the layer, so only the mean of many is a prediction. A state's shares are as the DFT code divides it among the atoms, and another division would give other shares.", "zero_of_the_shifts": "The blank only adds HfO₂ to HfO₂, which should shift nothing, yet its vacuum step lies 0.41 ± 0.05 V from that of the stack with no layer, for an unknown cause. So the zero of these shifts is unsure by about that much, and those from the blank were mostly more negative than the measured ones.", "threshold_shift_of_all_cells_V": {"mean": -1.905, "standard_error": 0.092, "cells": 128, "mean_from_the_stack_with_no_layer": -1.495}, "r2SCAN": {"vacuum_step_hafnia_less_silica_eV": -0.548, "slab_gap_eV": 3.361, "highest_filled_state_shares": {"O": 0.88, "Si": 0.0, "Hf": 0.01, "Ba": 0.11}, "lowest_empty_state_shares": {"O": 0.44, "Si": 0.0, "Hf": 0.43, "Ba": 0.13}, "threshold_shift_V": 0.454, "largest_force_left_eV_per_angstrom": 0.1, "dopants": {"Ba": {"effective_coordination_number": 5.65, "oxygen_bond_angstrom": 2.703, "share_of_its_oxygens_on_Si": 0.4, "share_of_its_oxygens_on_Hf": 0.56}}, "Si_O_Si_bridges": 44, "oxygens_on_one_Si": 8, "O_O_bonds": 0}, "HSE06_on_that_structure": {"vacuum_step_hafnia_less_silica_eV": -0.659, "slab_gap_eV": 4.312}, "structure_from_the_learned_potentials": {"cell_angstrom": [10.5, 10.5, 31.0], "elements": "O O O O Si O O Si O O O Si O O Si O O Si O O O O O O O O O O Si O Si O Si O O Si O Si O O O O Si O Si O O Si O O Si Si Si O O Si O O O O O Si Si O Si Si O Si Si Si O O O O O O O O O O O Hf Hf O Hf Hf O O O O O O O O O O O O O Hf O Hf O Hf O O O Hf O O O O Hf O O O O O Hf O Hf O Hf Hf Hf Hf Hf Hf Hf Hf O O O Hf Hf O O Hf O O O Hf O Hf Ba O O Ba O Ba O Ba Ba Ba Ba Ba O O Ba O O O Ba O Ba O Ba O", "tags": "101111010100111100110011010010011000100010010101010101110000000101001001112111112221212111222121222222121211122211112212112111112122122222221112111111111111111111111111", "positions_angstrom": [[1.249, 1.851, 9.838], [8.316, 8.392, 5.341], [5.03, 3.712, 11.585], [3.256, 7.588, 13.946], [1.328, 1.78, 11.467], [10.488, 2.617, 11.915], [6.318, 6.711, 5.162], [4.223, 2.29, 11.605], [1.421, 1.264, 5.416], [6.496, 0.41, 10.176], [6.534, 1.057, 5.841], [5.37, 5.598, 5.854], [3.918, 5.983, 12.015], [4.249, 5.17, 9.528], [7.818, 8.736, 13.251], [1.297, 0.351, 12.154], [9.181, 1.003, 5.482], [1.27, 0.757, 8.713], [8.095, 10.074, 12.247], [9.178, 0.985, 10.27], [0.269, 9.429, 5.617], [5.67, 9.144, 5.649], [7.898, 7.585, 12.073], [3.181, 7.517, 8.817], [2.613, 5.385, 7.457], [8.365, 5.128, 12.647], [7.86, 4.992, 8.018], [8.038, 2.604, 7.199], [4.9, 5.212, 11.004], [3.978, 0.631, 5.617], [2.709, 4.539, 6.073], [8.961, 6.096, 10.108], [2.898, 8.741, 9.845], [3.137, 3.019, 6.37], [5.168, 0.045, 7.914], [8.206, 8.943, 8.241], [4.239, 9.578, 10.086], [0.126, 0.5, 6.0], [1.202, 4.577, 5.481], [2.591, 0.856, 7.786], [2.631, 2.682, 11.866], [9.595, 8.329, 7.662], [6.825, 8.054, 5.924], [2.557, 8.115, 11.308], [2.78, 1.459, 6.285], [4.298, 1.663, 10.084], [8.992, 4.563, 5.679], [7.909, 6.061, 11.459], [10.44, 6.802, 5.688], [4.731, 1.485, 12.87], [10.389, 5.257, 6.161], [2.727, 6.977, 12.565], [3.793, 6.082, 8.298], [1.246, 6.393, 12.693], [9.362, 3.584, 9.722], [7.947, 0.013, 10.687], [3.939, 5.173, 5.185], [8.042, 10.459, 7.676], [7.034, 8.044, 7.552], [0.086, 0.824, 7.612], [4.993, 6.322, 7.254], [9.786, 8.22, 6.047], [7.77, 4.099, 6.669], [6.388, 5.82, 10.914], [9.235, 4.966, 8.888], [5.044, 0.346, 9.504], [6.305, 4.276, 6.01], [5.329, 0.082, 6.291], [9.133, 2.533, 10.95], [7.97, 1.132, 6.564], [10.423, 5.112, 7.796], [1.6, 9.702, 9.392], [4.606, 3.441, 22.232], [1.501, 6.78, 21.379], [5.755, 7.087, 25.784], [9.654, 9.835, 19.009], [7.941, 1.84, 20.343], [0.034, 2.562, 17.904], [7.043, 0.04, 21.971], [9.026, 6.876, 17.678], [8.517, 1.835, 24.021], [1.797, 8.832, 25.41], [4.384, 0.084, 24.311], [4.543, 0.183, 22.236], [9.631, 3.585, 24.31], [6.232, 5.651, 21.719], [5.795, 5.33, 23.828], [10.388, 4.718, 19.829], [6.127, 7.073, 17.521], [7.146, 7.4, 21.839], [8.196, 7.081, 25.836], [2.945, 0.083, 25.834], [3.268, 5.334, 24.022], [7.969, 1.377, 16.155], [0.504, 7.085, 25.782], [2.059, 3.121, 21.478], [5.755, 3.583, 25.785], [0.547, 8.831, 23.825], [2.945, 3.583, 25.838], [1.796, 5.333, 25.41], [8.196, 0.082, 25.834], [7.049, 8.832, 25.411], [4.831, 5.346, 20.247], [1.797, 1.831, 25.41], [4.895, 9.947, 17.209], [0.545, 5.334, 23.824], [6.77, 9.217, 19.711], [3.313, 6.85, 20.439], [4.559, 7.027, 22.171], [3.268, 1.834, 24.021], [8.519, 8.832, 24.021], [8.516, 5.334, 24.02], [8.519, 10.495, 20.516], [3.46, 7.368, 18.473], [2.813, 2.708, 18.643], [6.559, 8.893, 14.193], [8.196, 3.584, 25.838], [5.795, 1.825, 23.828], [1.325, 4.037, 18.334], [0.545, 1.824, 23.826], [0.978, 4.763, 21.612], [5.117, 2.102, 20.036], [7.048, 1.831, 25.412], [5.775, 8.98, 21.701], [3.744, 3.529, 20.401], [8.562, 3.767, 20.37], [6.107, 1.879, 21.756], [5.146, 8.567, 18.518], [4.382, 3.584, 24.314], [7.567, 5.674, 17.83], [2.945, 7.083, 25.835], [5.796, 8.831, 23.828], [4.206, 8.779, 20.357], [9.634, 0.084, 24.309], [7.048, 5.333, 25.412], [3.268, 8.833, 24.021], [0.505, 3.585, 25.78], [4.383, 7.085, 24.311], [5.755, 0.084, 25.784], [0.504, 0.083, 25.782], [10.094, 3.187, 15.058], [8.98, 2.962, 16.651], [7.094, 3.766, 21.793], [9.633, 7.084, 24.309], [6.696, 3.385, 13.818], [7.93, 4.704, 16.079], [1.878, 0.697, 15.512], [10.013, 5.795, 14.598], [9.803, 10.434, 21.982], [4.081, 9.949, 14.318], [2.396, 5.049, 19.824], [1.83, 0.508, 21.929], [2.412, 3.017, 14.732], [9.618, 7.435, 20.11], [10.487, 8.403, 11.399], [7.979, 9.176, 16.622], [4.653, 3.68, 15.713], [1.631, 4.908, 16.657], [5.526, 2.058, 17.461], [9.778, 3.809, 22.12], [9.19, 8.639, 14.131], [7.659, 5.591, 20.007], [1.569, 0.376, 17.815], [7.935, 3.658, 18.382], [3.934, 6.077, 16.11], [7.836, 2.445, 11.822], [10.062, 0.802, 14.067], [8.287, 9.099, 9.838]]}, "structure_after_r2SCAN": {"cell_angstrom": [10.5, 10.5, 31.0], "elements": "O O O O Si O O Si O O O Si O O Si O O Si O O O O O O O O O O Si O Si O Si O O Si O Si O O O O Si O Si O O Si O O Si Si Si O O Si O O O O O Si Si O Si Si O Si Si Si O O O O O O O O O O O Hf Hf O Hf Hf O O O O O O O O O O O O O Hf O Hf O Hf O O O Hf O O O O Hf O O O O O Hf O Hf O Hf Hf Hf Hf Hf Hf Hf Hf O O O Hf Hf O O Hf O O O Hf O Hf Ba O O Ba O Ba O Ba Ba Ba Ba Ba O O Ba O O O Ba O Ba O Ba O", "tags": "101111010100111100110011010010011000100010010101010101110000000101001001112111112221212111222121222222121211122211112212112111112122122222221112111111111111111111111111", "positions_angstrom": [[1.278, 1.896, 9.789], [8.316, 8.392, 5.341], [5.054, 3.746, 11.55], [3.205, 7.658, 13.867], [1.358, 1.809, 11.412], [10.511, 2.625, 11.865], [6.318, 6.711, 5.162], [4.249, 2.325, 11.544], [1.421, 1.264, 5.416], [6.51, 0.409, 10.146], [6.534, 1.057, 5.841], [5.37, 5.598, 5.854], [3.981, 6.041, 12.001], [4.239, 5.181, 9.529], [7.83, 8.744, 13.2], [1.34, 0.368, 12.072], [9.181, 1.003, 5.482], [1.27, 0.757, 8.713], [8.109, 10.081, 12.212], [9.24, 0.96, 10.218], [0.269, 9.429, 5.617], [5.67, 9.144, 5.649], [7.93, 7.575, 12.043], [3.207, 7.542, 8.775], [2.613, 5.385, 7.457], [8.408, 5.086, 12.54], [7.86, 4.992, 8.018], [8.038, 2.604, 7.199], [4.932, 5.246, 10.983], [3.978, 0.631, 5.617], [2.709, 4.539, 6.073], [8.987, 6.122, 10.065], [2.902, 8.758, 9.806], [3.137, 3.019, 6.37], [5.168, 0.045, 7.914], [8.206, 8.943, 8.241], [4.225, 9.615, 10.084], [0.126, 0.5, 6.0], [1.202, 4.577, 5.481], [2.591, 0.856, 7.786], [2.659, 2.715, 11.807], [9.595, 8.329, 7.662], [6.825, 8.054, 5.924], [2.555, 8.113, 11.248], [2.78, 1.459, 6.285], [4.328, 1.712, 10.02], [8.992, 4.563, 5.679], [7.937, 6.067, 11.406], [10.44, 6.802, 5.688], [4.778, 1.492, 12.773], [10.389, 5.257, 6.161], [2.734, 6.991, 12.497], [3.793, 6.082, 8.298], [1.277, 6.354, 12.597], [9.364, 3.58, 9.696], [7.966, 0.047, 10.665], [3.939, 5.173, 5.185], [8.042, 10.459, 7.676], [7.034, 8.044, 7.552], [0.086, 0.824, 7.612], [4.993, 6.322, 7.254], [9.786, 8.22, 6.047], [7.77, 4.099, 6.669], [6.417, 5.844, 10.85], [9.235, 4.966, 8.888], [5.053, 0.362, 9.494], [6.305, 4.276, 6.01], [5.329, 0.082, 6.291], [9.163, 2.51, 10.9], [7.97, 1.132, 6.564], [10.423, 5.112, 7.796], [1.592, 9.706, 9.37], [4.702, 3.669, 21.904], [1.555, 7.0, 21.051], [5.855, 7.299, 25.459], [9.7, 9.977, 18.685], [8.048, 2.02, 20.068], [0.066, 2.686, 17.749], [7.126, 0.215, 21.642], [9.073, 6.962, 17.362], [8.618, 2.048, 23.697], [1.898, 9.045, 25.086], [4.484, 0.296, 23.986], [4.638, 0.395, 21.909], [9.732, 3.798, 23.986], [6.299, 5.84, 21.394], [5.896, 5.543, 23.503], [10.447, 4.926, 19.538], [6.171, 7.238, 17.283], [7.226, 7.588, 21.512], [8.297, 7.294, 25.512], [3.045, 0.296, 25.51], [3.369, 5.546, 23.698], [7.994, 1.49, 15.956], [0.604, 7.298, 25.458], [2.145, 3.339, 21.183], [5.855, 3.795, 25.461], [0.648, 9.044, 23.501], [3.046, 3.795, 25.514], [1.897, 5.545, 25.086], [8.297, 0.295, 25.51], [7.15, 9.045, 25.087], [4.905, 5.552, 19.899], [1.898, 2.043, 25.086], [4.904, 10.123, 16.917], [0.646, 5.546, 23.499], [6.822, 9.402, 19.373], [3.365, 7.046, 20.129], [4.638, 7.228, 21.84], [3.368, 2.047, 23.697], [8.62, 9.045, 23.697], [8.617, 5.547, 23.696], [8.598, 10.674, 20.22], [3.467, 7.586, 18.169], [2.881, 2.882, 18.352], [6.554, 8.875, 14.116], [8.296, 3.797, 25.513], [5.896, 2.038, 23.504], [1.363, 4.18, 18.096], [0.645, 2.037, 23.502], [1.057, 4.972, 21.318], [5.195, 2.29, 19.739], [7.148, 2.044, 25.088], [5.844, 9.172, 21.377], [3.834, 3.732, 20.092], [8.638, 3.954, 20.095], [6.206, 2.069, 21.447], [5.167, 8.752, 18.223], [4.483, 3.797, 23.99], [7.582, 5.808, 17.561], [3.046, 7.295, 25.511], [5.896, 9.044, 23.503], [4.245, 8.987, 20.056], [9.734, 0.297, 23.984], [7.149, 5.546, 25.088], [3.368, 9.046, 23.696], [0.605, 3.798, 25.455], [4.484, 7.298, 23.987], [5.856, 0.297, 25.459], [0.605, 0.296, 25.458], [10.132, 3.24, 14.899], [9.007, 3.056, 16.477], [7.18, 3.96, 21.5], [9.734, 7.296, 23.984], [6.746, 3.389, 13.723], [7.948, 4.78, 15.841], [1.869, 0.766, 15.354], [10.044, 5.889, 14.53], [9.908, 10.643, 21.65], [4.075, 10.009, 14.212], [2.463, 5.239, 19.524], [1.927, 0.73, 21.61], [2.393, 3.135, 14.593], [9.644, 7.588, 19.818], [10.494, 8.415, 11.375], [8.035, 9.308, 16.504], [4.665, 3.792, 15.474], [1.615, 5.05, 16.415], [5.552, 2.184, 17.211], [9.87, 4.014, 21.816], [9.214, 8.668, 14.061], [7.721, 5.77, 19.708], [1.632, 0.481, 17.664], [7.933, 3.799, 18.144], [3.988, 6.192, 15.915], [7.839, 2.342, 11.721], [10.104, 0.824, 13.992], [8.284, 9.107, 9.832]]}, "run_times": ["melt and quench of 2 cells with the learned potential PET-MAD, 64 runs (168 atoms): 2,013 to 5,289 s each on 4 vCPUs (AMD EPYC, Intel Xeon).", "r²SCAN relaxation, 127 runs (168 atoms): 137 to 1,746 s each on 16 vCPUs (AMD EPYC, Intel Xeon).", "HSE06 single point, 4 runs (168 atoms): 495 to 1,125 s each on 16 vCPUs (AMD EPYC, Intel Xeon).", "r²SCAN relaxation (168 atoms): 643 s on 16 vCPUs (AMD EPYC)."]}